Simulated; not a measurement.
{"formula": "CaMg2Pt2", "space_group": "I4/mmm", "property": "orbital make-up of the electronic states", "method": {"name": "r²SCAN, with Löwdin's projections of the states", "program": "our DFT code", "known_error": "In our tests on 61 crystals, our DFT code and VASP agreed within 0.05 eV on a centre and 1 point on a share nine times in ten, but another choice of orbitals often changes a share by 10 to 60% of itself, and typically moves a centre by 0.1 eV, or by 0.3 for an early metal's d and 0.7 for a metal's p."}, "notes": ["Our DFT code projects the states on free atoms' orbitals, made orthogonal by Löwdin's method, and our own script averages over energy, so counts and shares are approximate.", "A shell's centre is the mean energy of the middle 80% of its filled states, over all its element's atoms, and its marks are the means around their 10% and 90% points. Its count includes its share of the bonds, so a formally empty shell has one too.", "Energies are from the Fermi level, and states are counted down to −12 eV. A shell may have gaps between its marks, so its centre is a mean and needn't be a level. Weight in a distant band can pull a mark far out, and the centre too.", "Densities of states are of both spins, and are converged to about 5%, except beside narrow peaks and in dips. Those at the Fermi level are averaged over about 0.1 eV, so beside a steep edge they take in its tail.", "The empty d shell of Ca is projected on for the shares, and not for the counts.", "The d shell of Ca is wide enough to take in part of the neighbours' states, so its weight at the Fermi level can be too high.", "These states are calculated without spin–orbit coupling, which would split Pt 5d."], "caution": "Some of these results are doubtful; see the notes after them.", "structure": {"cell": {"a": 4.155, "c": 11.854}, "sites": [["Ca", "2a", 0, 0, 0], ["Mg", "4d", 0, 0.5, 0.25], ["Pt", "4e", 0, 0, 0.3904]], "relaxed_in": "r²SCAN", "starting_structure": "a calculated one from the Open Quantum Materials Database"}, "values": {"filled_shells": {"Pt 5d": {"electrons_per_atom": 9.5, "centre_eV": -3.1, "lower_mark_eV": -4.2, "upper_mark_eV": -2.0}}, "states_at_the_fermi_level_per_eV_per_atom": 0.34, "mean_states_per_eV_per_atom_in_ranges_from_the_fermi_level": {"−1.5 to 0 eV": 0.26, "−0.3 to 0 eV": 0.34, "0 to 0.3 eV": 0.32, "0 to 1.5 eV": 0.41}, "shares_at_the_fermi_level_percent": {"Pt 5d": 20, "Ca 3d": 12, "the rest": 68}, "states_at_the_fermi_level_per_eV_per_atom_of_its_element": {"Ca 3d": 0.2, "Pt 5d": 0.17}}, "ground_state": {"method": "r²SCAN", "program": "our DFT code", "energy_above_hull_meV_per_atom": 43, "magnetic_order": "none"}, "notes_on_the_results": {"notes": ["Within 1.5 eV of the Fermi level the density of states, per eV and atom and averaged over about 0.1 eV, is highest (0.49) at the upper end of that range. Within 1.5 eV of the Fermi level it is lowest (0.20) at −1.20 eV.", "The rest of the states lies in shells that aren't named, such as most elements' outer s, or in no orbital, as between the atoms. At the Fermi level it is so large that the named shells are a poor description. Most metals' empty p shells aren't projected on, so their neighbours' counts and shares take in part of that weight."]}, "run_times": {"this_property": ["Our DFT code, r²SCAN single point with density of states, 2 runs (5 atoms, 9×9×9 k-mesh, 17×17×17 k-mesh for the density of states): 10 to 12 s each on 16 vCPUs (AMD EPYC).", "Of these, the runs added for the analysis of the shells (methods run: r²SCAN) used 3.2 vCPU-minutes.", "Of these, the runs added for the analysis of the Fermi level (methods run: r²SCAN) used 2.7 vCPU-minutes.", "A calculation may also rest on runs that weren't added for it."]}}